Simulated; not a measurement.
{"formula": "Fe2InO4", "space_group": "Cm", "property": "relaxed structure and formation energy", "method": {"name": "r²SCAN+U (U = 2.5 eV on Fe)", "program": "dft", "known_error": "On oxides and halides with a U in our tests, it missed measured formation enthalpies by 0.03 eV per atom and volumes by 1% on average. Its competing phases and elements may have used any of our builds. Put on one zero, their energies agreed within 0.13 meV per atom in nine of ten, but about one magnetic run in fifty ended in another state."}, "notes": ["DFT took every step of the relaxation. No distortion of lower symmetry was looked for, except any that an order of spins or orbitals brings, so the crystal may be unstable against one.", "The hull is built from a list of measured and predicted phases of these elements, in the same method. Most of those were relaxed by a learned potential and then loosely by DFT, which in a few left the potential's cell as it was.", "The energies of the metals with a U, and of O₂, F₂ and Cl₂, each have a shift that is fitted to measured formation enthalpies.", "A label such as Fe1 counts that element's sites, in the structure's order.", "The formation energy is relative to Fe's fitted energy, tetragonal In and O₂'s fitted energy.", "Its gap is called direct or indirect in the zone of the magnetic cell, which is twice as large as the crystal's primitive cell and folds its bands.", "In our tests on oxides, the gap in r²SCAN with a U missed measured ones by 0.5 eV on average, and was about as often too wide as too narrow.", "r²SCAN+U can choose the wrong magnetic order, or give one to a crystal that really has none.", "With a U, an order of the d orbitals can distort a crystal far more than it really does."], "caution": "Some of these results are doubtful; see the notes after them.", "structure": {"cell": {"a": 10.662, "b": 6.124, "c": 6.237, "beta": 125.6}, "sites": [["Fe", "2a", 0, 0, 0], ["Fe", "2a", 0.001, 0, 0.4906], ["Fe", "4b", 0.2479, 0.2623, 0.4939], ["In", "2a", 0.366, 0, 0.1043], ["In", "2a", 0.6183, 0, 0.8717], ["O", "2a", 0.235, 0, 0.2507], ["O", "2a", 0.2352, 0, 0.6994], ["O", "2a", 0.7611, 0, 0.7471], ["O", "2a", 0.7643, 0, 0.2762], ["O", "4b", 0.0133, 0.2345, 0.2418], ["O", "4b", 0.4838, 0.2756, 0.7418]], "relaxed_in": "r²SCAN+U (U = 2.5 eV on Fe)", "before_relaxation": {"source": "a guess, made by putting other elements into a known structure and scaling its cell", "space_group": "Fd-3m", "origin_choice": 2, "cell": {"a": 8.678}, "sites": [["Fe", "16c", 0, 0, 0], ["In", "8b", 0.375, 0.375, 0.375], ["O", "32e", 0.2505, 0.2505, 0.2505]]}}, "values": {"formation_energy_eV_per_atom": -1.663, "energy_above_hull_meV_per_atom": 61, "band_gap_eV": 0.29, "gap_is_direct": false, "least_direct_gap_eV": 0.48, "density_g_per_cm3": 5.83, "volume_Å3_per_atom": 11.83, "magnetic_order": "antiferromagnetic", "kind_of_order_is_decided_in_this_method": true, "net_moment_μB_per_formula_unit": 0.0, "dimensions_of_bonding": 3, "is_polar": true, "nearest_neighbours_Å": {"Fe–O": 2.03, "In–O": 2.05}, "neighbours": {"Fe1": "6 O at 2.03 to 2.07 Å [FeO₆ octahedron, angles 84 to 96°]", "Fe2": "6 O (1 at 2.04, 1 at 2.06 and 4 at 2.17 Å) [FeO₆ octahedron, angles 79 to 99°]", "Fe3": "6 O at 2.04 to 2.16 Å [FeO₆ octahedron, angles 81 to 99°]", "In1 and In2": "4 O at 2.05 to 2.07 Å [InO₄ tetrahedron, angles 104 to 113°]", "O1": "3 Fe (1 at 2.04 and 2 at 2.16 Å) and 1 In at 2.07 Å", "O2, O3, O4 and O5": "3 Fe at 2.03 to 2.17 Å and 1 In at 2.05 to 2.07 Å", "O6": "3 Fe (2 at 2.05 and 1 at 2.17 Å) and 1 In at 2.05 Å"}, "shortest_distances_of_other_pairs_Å": {"Fe–Fe": 2.91, "Fe–In": 3.53, "In–In": 3.73}, "lowest_mixture_of_other_formulas": [{"formula": "Fe3O4", "space_group": "Imma", "share_of_atoms": 0.625, "formation_energy_eV_per_atom": -1.65, "structure_is_from": "the Materials Project"}, {"formula": "In2O3", "space_group": "Ia-3", "share_of_atoms": 0.357, "formation_energy_eV_per_atom": -1.94, "structure_is_from": "the Materials Project"}, {"formula": "Fe", "share_of_atoms": 0.018}], "energy_above_that_mixture_meV_per_atom": 61, "lower_form_from_a_second_start": {"space_group": "C2/c", "cell": {"a": 8.631, "b": 8.825, "c": 6.1, "beta": 134.34}, "sites": [["Fe", "4a", 0, 0, 0], ["Fe", "4c", 0.25, 0.25, 0], ["In", "4e", 0, 0.3828, 0.25], ["O", "8f", 0.0028, 0.2473, 0.5298], ["O", "8f", 0.2323, 0.0216, 0.9912]]}}, "notes_on_the_results": {"notes": ["The crystal's relaxation began in space group Fd-3m with 14 atoms in the primitive cell, and didn't keep that symmetry.", "Through its 6 O, each Fe shares edges with 6 Fe, and corners with 6 In. Through its 4 O, each In shares corners with 12 Fe.", "Started from a learned potential's guess instead, DFT relaxes the crystal into another form, with space group C2/c and 11.87 Å³ per atom, which is 5 meV per atom lower. That form is antiferromagnetic, with moments of up to 4.00 μB within atomic spheres.", "Neighbours in that form: Fe1 has 6 O (2 at 2.05, 2 at 2.15 and 2 at 2.19 Å) [FeO₆ octahedron, angles 81 to 99°]. Fe2 has 6 O (2 at 2.02 and 4 at 2.06 Å) [FeO₆ octahedron, angles 83 to 97°]. In has 4 O (2 at 2.06 and 2 at 2.07 Å) [InO₄ tetrahedron]. O1 has 3 Fe (2 at 2.06 and 1 at 2.19 Å) and 1 In at 2.07 Å. O2 has 3 Fe (1 at 2.02, 1 at 2.05 and 1 at 2.15 Å) and 1 In at 2.06 Å. The shortest Fe–Fe distance is 3.05 Å, Fe–In 3.58 Å and In–In 3.69 Å.", "The other values and the later notes are of the crystal, and not of that form.", "Another structure of this formula, one from the Materials Project in space group C2/m, lies 12 meV per atom below the crystal. That structure has a formation energy of −1.674 eV per atom and 12.0 Å³ per atom, and is listed with 7 atoms in its primitive cell. On its own mesh of k-points, that structure's gap is zero in r²SCAN+U (a full calculation may find another magnetic order, and a gap that differs by about 1 eV).", "The lowest calculated mixture of competing phases rests on the fitted energy of Fe, with which that metal's compounds are usually off by 0.1 eV for each of its atoms, and seldom by over 0.3. Alloys and other metal-rich compounds of Fe are left out in r²SCAN+U, and one of them might lower the mixture.", "Occupations of the d shells' natural orbitals, out of 1 for each spin, with U = 2.5 eV on Fe: Fe1, majority 1.00 × 3, 0.99 × 2 and minority 0.27, 0.25, 0.11, 0.07 × 2; Fe3, majority 1.00 × 3, 0.99 × 2 and minority 0.54, 0.19, 0.15, 0.05 × 2; Fe2, majority 1.00 × 3, 0.99 × 2 and minority 0.94, 0.14, 0.09, 0.04, 0.03.", "The electrons with a U may settle in several states, and this is the lowest that a search found in this cell. The orbitals with a U have less symmetry than the starting structure, and the atoms were free to follow."]}, "run_times": {"relaxation_and_ground_state": ["The learned potential PET-OMat, first guess at the structure, which DFT may not use (14 atoms): 12 s on 4 vCPUs (AMD EPYC).", "r²SCAN+U single point, 6 runs (14 atoms): from 21 s to 9.2 min (both of those: 4×4×4 k-mesh, spin-polarised) on 4 vCPUs (Intel Xeon), summing to 19 min.", "r²SCAN+U single point, 2 runs (14 atoms, 120 k-points, spin-polarised, light settings): 82 s to 2.0 min each on 16 vCPUs (AMD EPYC).", "r²SCAN+U search for the lowest filling of the orbitals, 8 runs (spin-polarised, light settings): from 84 s (28 atoms, 8 k-points) to 10 min (14 atoms, 16 k-points) on 4 vCPUs (Intel Xeon), summing to 35 min.", "r²SCAN+U single point, 20 runs: from 16 s (14 atoms, 120 k-points, light settings) to 85 s (14 atoms, 120 k-points, spin-polarised, light settings) on 4 vCPUs (Intel Xeon), summing to 18 min.", "r²SCAN+U single point, 33 runs (spin-polarised): from 10 s (14 atoms, 196 k-points, light settings) to 1.8 min (28 atoms, 90 k-points, light settings) on 16 vCPUs, summing to 20 min.", "r²SCAN+U relaxation, 19 runs (spin-polarised): from 22 s (14 atoms, 6×6×6 k-mesh, 2 steps) to 3.9 min (14 atoms, 6×6×6 k-mesh, 11 steps) on 16 vCPUs, summing to 24 min.", "r²SCAN+U single point with band energies, 2 runs (28 atoms, 256 k-points, spin-polarised): 49 s (bands at 35 k-points) and 98 s (bands at 140 k-points) on 16 vCPUs (AMD EPYC).", "Together these used 18 vCPU-hours."]}}